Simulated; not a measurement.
{"step": "AlCl4* → AlCl3* + Cl*", "face": "θ-CuAl₂(101)", "about": "Part of a network of reactions for the thermal atomic layer deposition of CuAl2 on itself. The slab was cut from the crystal at rev-vdW-DF2's lattice (a = 6.044, c = 4.870 Å), and is 6.3 Å thick, with its lowest 42% of atoms held and Al and Cu outermost. In rev-vdW-DF2 its surface energy is 20% above that of the lowest face that was tried, (001), at chemical potentials midway between those of the film's equilibria with its two neighbouring solids. In rev-vdW-DF2's tests of this slab with Cl, CO and an adatom, a finer k-mesh than the energies' moved an energy of adsorption by up to 0.03 eV (2.5%), a wider cell (where the site was the same) by 0.01 eV (1.1%), and more held layers by 0.11 eV (10.4%), where the percentages are of those energies' mean size. By rev-vdW-DF2's static energies this ending would take up more Al even at the film's Al-poor limit, so a lone fragment here binds to a face that would probably be partly covered. The film is taken to be this form of the crystal, though it may grow in another, or be amorphous.", "method": "Plane-wave PAW DFT in our DFT code. rev-vdW-DF2 made the structures and vibrations, from starts that learned potentials proposed, and r²SCAN+rVV10, optB88-vdW and RPBE are single points on those structures. optB88-vdW is close kin to rev-vdW-DF2, so their agreement shows little, and RPBE has no dispersion, so it binds large fragments too weakly. A star marks what is adsorbed. Each fragment is alone in its cell on a clean face, where a film that grows is crowded and rough. Energies are electronic, with no zero-point energy unless they say so. The slab is Al48Cu24, with its lowest 30 atoms held, in a cell of 1.41 nm² by 25 Å, with a dipole correction. Its k-mesh is 2×2 shifted for structures and 3×3 shifted for energies, which are extrapolated from a Gaussian smearing of 0.2 eV. Each energy had a search for lower electronic states. rev-vdW-DF2's also tested for a magnet, and the other methods have spin only where it found one. Wavenumbers are with the slab held still, so by the reduced mass the stretch of a bond to one of its atoms is too low, by up to about half where that atom is much the lighter. Reactants and products are each at their lowest found, and apart, from runs that aren't among those timed here. For a metal complex that any cycle doses, a whole silane, H2, O2, O3 and N2O, that is only among the forms in which it lands from the gas. Atoms count as bonded within 1.22 times the sum of their covalent radii plus 0.1 Å, and hollows of different stacking aren't told apart.", "search": "The learned potential PET-MAD began 18 scans and 40 guesses with the bonds half made, and refined the lowest, which it also tried at 24 other places. Another learned potential climbed from 32 copies of the lowest tops. DFT tried 3 of the lowest paths, and a lower one may exist. Moves between sites and conformers are taken to be faster than the step. One calculator jumped between all these structures, which is the likely cause of any warning on its trajectory's energy.", "known_errors": ["Against 15 barriers of small molecules on Ru, Rh, Ir and NiAl, derived from measurements (three are those of functionals that match molecular beams, one of them RPBE), the mean absolute error was 0.41 eV (46% of the mean size) in rev-vdW-DF2, 0.50 (55%) in r²SCAN+rVV10, 0.35 (39%) in optB88-vdW and 0.16 (18%) in RPBE. On average rev-vdW-DF2 put the 7 from the gas 0.56 eV (77%) too low, the 5 splittings on the surface 0.29 eV (31%) too low and the 3 recombinations 0.28 eV (22%) too high. In rev-vdW-DF2, 29 differences between them of over 0.2 eV (0.87 on average) were 58% off, and 86% had the right sign. So rev-vdW-DF2 missed our pass mark (0.2 eV and 25%, with differences under 50% off and 85% right in sign). RPBE met it. Trends between faces are barely tested. No measured case had a halogen, a precursor or a large ligand, or was on Mo or a silicide.", "In all 26 whole reactions that were checked against tabulated enthalpies (of metal halides, carbonyls and RuO₄), all four methods put the way from the gaseous precursor to the film too far uphill, by a mean 1.6 to 1.9 eV a molecule (47% to 57% of the mean size). Their spread doesn't show this error, and how it's shared among the steps is unknown.", "A random 162 steps were searched again on PET-MAD alone, about three times as hard and from another seed. In rev-vdW-DF2 its top was over 0.1 eV lower (about 14% of a typical barrier) in 24, and that much higher in 11. Only 10 of the lower ones were converged saddles that lead to the products, and those were at most 0.5 eV lower.", "As a test of the program alone, VASP made r²SCAN+rVV10 single points on the same structures for 1099 steps of smaller fragments without spin. Its barriers differed from our DFT code's by a mean 0.004 eV (0.6% of their mean size), and by at most 0.03."], "outcome": "The top is a saddle that was converged on DFT's forces, with a negative curvature along its mode. DFT relaxations from its two sides gave the structures before and after it. Those could stop at 0.05 eV/Å, so either may be a shelf and no true minimum.", "top_above_the_reactants_eV": {"rev-vdW-DF2": 0.07, "r²SCAN+rVV10": 0.09, "optB88-vdW": 0.12, "RPBE": 0.3, "range": "0.23 eV, 159% of their mean size (0.05 eV without RPBE)"}, "reaction_energy_eV": {"rev-vdW-DF2": -0.55, "r²SCAN+rVV10": -0.77, "optB88-vdW": -0.5, "RPBE": -0.49, "range": "0.28 eV, 48% of their mean size (0.27 eV without RPBE)", "signs": "agree"}, "rates": {"about": "By transition-state theory, at kT/h over the highest in free energy of the top and the two sides, with no tunnelling, diffusion or count of equivalent paths. Where two fragments meet, a constant is per site, and is to be multiplied by both coverages. The adsorbate's atoms vibrate harmonically on a rigid slab, with imaginary modes and those under 50 cm⁻¹ raised to that, which understates the entropy of what is loosely bound.", "°C": [200, 300, 400], "forward": {"rev-vdW-DF2_zero_point_change_to_the_top_eV": -0.02, "rev-vdW-DF2_prefactor_over_the_top_at_300_°C_per_s": "1.5e+12", "log10_rate_constant_per_s": {"rev-vdW-DF2": [11.7, 11.8, 11.9], "r²SCAN+rVV10": [11.4, 11.6, 11.7], "optB88-vdW": [11.1, 11.3, 11.4], "RPBE": [9.2, 9.7, 10.1], "range": [2.5, 2.1, 1.8], "range_without_RPBE": [0.6, 0.5, 0.5]}}, "backward": {"rev-vdW-DF2_zero_point_change_to_the_top_eV": -0.01, "rev-vdW-DF2_prefactor_over_the_top_at_300_°C_per_s": "1.2e+12", "log10_rate_constant_per_s": {"rev-vdW-DF2": [5.6, 6.8, 7.6], "r²SCAN+rVV10": [3.0, 4.6, 5.7], "optB88-vdW": [5.6, 6.7, 7.5], "RPBE": [3.7, 5.2, 6.2], "range": [2.6, 2.2, 1.9], "range_without_RPBE": [2.6, 2.2, 1.9]}}}, "in_rev-vdW-DF2": {"apart": {"AlCl4*": "Cl to 1 Al (×2)", "AlCl3*": "Al to 1 Al and 1 Cu; Cl to 1 Al", "Cl*": "Cl to 1 Al and 1 Cu"}, "along_the_path": {"before": {"eV_against_the_top_on_the_structures_mesh": -0.09, "parting_Al1–Cl5_Å": 2.44, "bonded": "Al to 1 Al and 1 Cu; Cl to 1 Al (×3)"}, "top": {"eV_against_the_top_on_the_structures_mesh": 0.0, "parting_Al1–Cl5_Å": 3.19, "bonded": "Al to 1 Al and 1 Cu; Cl to 1 Al (×3)"}, "after": {"eV_against_the_top_on_the_structures_mesh": -0.11, "parting_Al1–Cl5_Å": 3.73, "bonded": "Al to 1 Al and 1 Cu; Cl to 1 Al (×2); Cl to 1 Al and 1 Cu"}}, "at_the_top": {"bonds_to_the_slab_Å": {"Al1–Cu(s)": [2.38], "Al1–Al(s)": [3.02], "Cl3–Al(s)": [2.33], "Cl4–Al(s)": [2.48], "Cl5–Al(s)": [2.25]}, "own_bonds_Å": {"Al1–Cl2": 2.12, "Al1–Cl3": 2.37, "Al1–Cl4": 2.29}, "bader_charge_e": -1.18, "bader_charges_e": {"Al1": 2.11, "Cl2": -0.8, "Cl3": -0.84, "Cl4": -0.86, "Cl5": -0.8}, "work_function_eV": {"clean": 4.6, "with_it": 5.15}, "d_band_centre_of_the_bonded_atoms_when_clean_eV": -3.3, "largest_move_of_a_slab_atom_Å": 0.3, "wavenumbers_cm-1": "36i 43 45 56 60 95 120 132 151 165 211 251 296 319 520", "structure_Å": "Al1 0.00 0.00 1.94; Cl2 -0.54 1.00 3.73; Cl3 2.10 -1.08 2.20; Cl4 -1.23 -1.93 2.03; Cl5 1.89 2.57 1.75; Cu(s) 0.01 0.37 -0.40; Al(s) 1.87 -1.17 -0.12; Al(s) -1.00 -1.95 -0.44; Al(s) 2.01 1.99 -0.42"}}, "run_times": ["a search for a fragment's poses with the learned potential PET-MAD (77 atoms): 516 s on 16 vCPUs (Intel Xeon).", "a search for a step's saddles with the learned potential PET-MAD (77 atoms): 944 s on 16 vCPUs (AMD EPYC).", "rev-vdW-DF2 search for a saddle and its ends in our DFT code, with the learned potential PET-MAD choosing the steps (77 atoms): 734 s on 16 vCPUs (AMD EPYC).", "rev-vdW-DF2 relaxation of a slab in our DFT code (72 atoms): 53 s on 16 vCPUs (Intel Xeon).", "rev-vdW-DF2 single point on a slab in our DFT code, with a search for lower electronic states, 3 runs (72 to 77 atoms): 18 to 295 s each on 16 vCPUs (AMD EPYC, Intel Xeon).", "r²SCAN+rVV10 single point on a slab in our DFT code, with a search for lower electronic states, 2 runs (72 to 77 atoms): 126 to 322 s each on 16 vCPUs (AMD EPYC, Intel Xeon).", "optB88-vdW single point on a slab in our DFT code, with a search for lower electronic states, 2 runs (72 to 77 atoms): 32 to 70 s each on 16 vCPUs (AMD EPYC, Intel Xeon).", "RPBE single point on a slab in our DFT code, with a search for lower electronic states, 2 runs (72 to 77 atoms): 27 to 81 s each on 16 vCPUs (AMD EPYC, Intel Xeon).", "searches for saddles and their ends with a learned potential, and not DFT (77 atoms): 19 s on one shared H100.", "rev-vdW-DF2 force constants of an adsorbate by finite differences in our DFT code (77 atoms): 347 s on 16 vCPUs (AMD EPYC)."]}